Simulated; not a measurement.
{"formula": "MgAg7In2Sn2", "space_group": "I4/mmm", "property": "relaxed structure and formation energy", "method": {"name": "r²SCAN", "program": "dft", "known_error": "On alloys and other crystals with few anions or none in our tests, it missed measured formation enthalpies by 0.05 eV per atom and volumes by 1.5% on average. Its competing phases and elements may have used any of our builds. Put on one zero, their energies agreed within 0.13 meV per atom in nine of ten, but about one magnetic run in fifty ended in another state."}, "notes": ["A learned potential took the relaxation's first steps, and DFT finished it. No distortion of lower symmetry was looked for, except any that an order of spins or orbitals brings, so the crystal may be unstable against one.", "The values with spin–orbit coupling rest on a further run, with no atom moved. All the others leave it out.", "The hull is built from a list of measured and predicted phases of these elements, in the same method. Most of those were relaxed by a learned potential and then loosely by DFT, which in a few left the potential's cell as it was.", "In our tests the cohesive energies of 22 transition metals missed by 0.4 eV per atom on average, and a compound carries its elements' errors in proportion.", "The states at the Fermi level are averaged over about 0.1 eV.", "A label such as Ag1 counts that element's sites, in the structure's order.", "Our list of phases has no other structure of this formula, so none was compared.", "r²SCAN puts grey tin, the reference for Sn, about 0.1 eV per atom too far below white tin, the metal (against the real difference in Mehl et al., arXiv:2010.07168). So a metal's formation energy can be about 0.1 eV too high for each Sn atom, as our fit to measured intermetallics also finds, with a wide scatter. That changes its energy above the hull only where elemental Sn is a competing phase."], "values": {"formation_energy_eV_per_atom": 0.048, "energy_above_hull_meV_per_atom": 123, "cohesive_energy_eV_per_atom": 2.71, "band_gap_eV": 0.0, "states_at_fermi_level_per_eV_per_atom": 0.34, "unenhanced_sommerfeld_coefficient_mJ_per_K2_per_mol_of_atoms": 0.79, "density_g_per_cm3": 8.32, "volume_Å3_per_atom": 20.72, "magnetic_order": "none", "formation_energy_with_spin_orbit_eV_per_atom": 0.048, "band_gap_with_spin_orbit_eV": 0.0, "states_at_fermi_level_with_spin_orbit_per_eV_per_atom": 0.34, "dimensions_of_bonding": 3, "is_polar": false, "nearest_neighbours_Å": {"Ag–Sn": 2.78, "Ag–Ag": 2.81, "Mg–Ag": 2.81, "Ag–In": 2.88}, "neighbours": {"Mg": "12 Ag (4 at 2.81 and 8 at 2.94 Å) [cuboctahedron]", "Ag1": "4 Mg at 2.81 Å and 8 Ag at 2.94 Å [cuboctahedron]", "Ag2": "5 Sn (1 at 2.78 and 4 at 3.18 Å), 1 In at 2.88 Å and 4 Ag at 3.10 Å", "Ag3": "6 Ag (4 at 2.81 and 2 at 2.94 Å), 2 In at 2.94 Å and 2 Mg at 2.94 Å", "In": "5 Ag (1 at 2.88 and 4 at 2.94 Å) and 4 Sn at 3.14 Å", "Sn": "5 Ag (1 at 2.78 and 4 at 3.18 Å) and 4 In at 3.14 Å"}, "shortest_distances_of_other_pairs_Å": {"Mg–Mg": 3.98, "In–In": 3.98, "Sn–Sn": 3.98}, "lowest_mixture_of_other_formulas": [{"formula": "Ag3In", "space_group": "Pmmn", "share_of_atoms": 0.481, "formation_energy_eV_per_atom": -0.054, "structure_is_by_analogy": true}, {"formula": "Mg3Ag7In2", "space_group": "I4/mmm", "share_of_atoms": 0.278, "formation_energy_eV_per_atom": -0.15, "structure_is_from": "Alexandria"}, {"formula": "Sn", "share_of_atoms": 0.167}, {"formula": "Mg3Ag13", "space_group": "P4mm", "share_of_atoms": 0.074, "formation_energy_eV_per_atom": -0.098, "structure_is_by_analogy": true}], "energy_above_that_mixture_meV_per_atom": 123}, "structure": {"cell": {"a": 3.979, "c": 31.406}, "sites": [["Mg", "2a", 0, 0, 0], ["Ag", "2b", 0, 0, 0.5], ["Ag", "4e", 0, 0, 0.2707], ["Ag", "8g", 0, 0.5, 0.0689], ["In", "4e", 0, 0, 0.3623], ["Sn", "4e", 0, 0, 0.1821]], "relaxed_in": "r²SCAN", "before_relaxation": {"source": "a calculated one from the Alexandria database", "space_group": "C2/m", "cell": {"a": 5.688, "b": 5.689, "c": 16.05, "beta": 99.59}, "sites": [["Mg", "2a", 0, 0, 0], ["Ag", "2b", 0, 0.5, 0], ["Ag", "4i", 0.2697, 0, 0.5433], ["Ag", "8j", 0.1818, 0.2504, 0.8628], ["In", "4i", 0.3606, 0, 0.7269], ["Sn", "4i", 0.1877, 0, 0.3648]]}}, "notes_on_the_results": {"notes": ["The crystal's relaxation began in space group C2/m with 12 atoms in the primitive cell, and ended within 0.03 Å of the higher symmetry of space group I4/mmm.", "The formation energy is relative to hcp Mg, fcc Ag, tetragonal In and grey Sn.", "No lower state came from starting with parallel spins."]}, "run_times": {"relaxation_and_ground_state": ["The learned potential PET-MAD, first guess at the structure, which DFT may not use (12 atoms): 15 s on 4 vCPUs (AMD EPYC).", "r²SCAN single point, 2 runs (12 atoms): 30 s (48 k-points, spin-polarised) and 30 s (162 k-points, light settings) on 4 vCPUs (Intel Xeon).", "r²SCAN single point, 2 runs (12 atoms, 162 k-points, spin-polarised, light settings): 14 to 15 s each on 16 vCPUs (Intel Xeon).", "r²SCAN relaxation, 2 runs (12 atoms): 28 s (405 k-points, 4 steps) and 30 s (192 k-points, 6 steps) on 16 vCPUs (Intel Xeon).", "r²SCAN single point with band energies (12 atoms, 192 k-points, bands at 264 k-points): 35 s on 16 vCPUs (Intel Xeon).", "r²SCAN single point with density of states (12 atoms, 90 k-points, 720-point k-mesh for the density of states): 9 s on 16 vCPUs (AMD EPYC).", "r²SCAN+SOC single point with density of states (12 atoms, 90 k-points, 720-point k-mesh for the density of states): 95 s on 16 vCPUs (Intel Xeon).", "Together these used 65 vCPU-minutes."]}}